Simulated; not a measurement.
{"formula": "BiI3", "space_group": "R-3", "property": "the gap's shift by zero-point motion and by warming, and its slope", "method": {"name": "the gap with temperature, starting from the crystal as relaxed in r²SCAN+rVV10", "program": "VASP 6.6.1; our DFT code; the learned potential PET-OMAD; the learned potential PET-MAD", "settings": {"functional": "r2SCAN"}, "run_in": "r²SCAN", "in_general": "Second-order perturbation theory (Allen, Heine and Cardona, non-adiabatic) shifts the ground state's band edges by PBEsol's or r²SCAN's harmonic phonons, corrected for long polar waves. Thermal expansion comes from a learned potential, which relaxes the crystal itself, and its effect from the ground state's method. Anharmonicity, spin–orbit coupling and excitons are omitted. PBE's zero-point shifts mostly lie within 25% of measured ones (Miglio and others, 2020), and slopes are usually too gentle. A run that names no functional takes r²SCAN where the tool allows that for the crystal, and otherwise PBEsol. In our tests on 15 crystals, r²SCAN's zero-point shifts were 40% over measured ones at the median. PBEsol's shifts are ABINIT's or Quantum ESPRESSO 7.5's, with our own pseudopotentials. r²SCAN's are VASP's, from displaced supercells. Our scripts join the sums and work out α, the expansion, supercells' force constants and, outside ABINIT, the longest waves."}, "values": {"zero-point_shift_of_the_gap_with_r²SCAN's_phonons_in_meV": null, "shift_of_the_gap_at_300_K_from_the_static_crystal's_with_r²SCAN's_phonons_in_meV": null, "change_of_the_gap_with_temperature_near_300_K_with_r²SCAN's_phonons_in_meV/K": null, "change_of_the_gap_with_temperature_near_300_K_at_a_fixed_lattice_with_r²SCAN's_phonons_in_meV/K": -1.317, "zero-point_shift_of_the_gap_at_a_fixed_lattice_with_r²SCAN's_phonons_in_meV": -131, "shift_of_the_gap_at_300_K_at_a_fixed_lattice_with_r²SCAN's_phonons_in_meV": -462, "band_gap_at_300_K_with_r²SCAN's_phonons_in_eV": null, "Fröhlich_coupling_α_of_the_more_strongly_coupled_carrier_with_r²SCAN's_phonons": 2.8}, "structure": {"cell": {"a": 7.55, "c": 20.871}, "sites": [["Bi", "6c", 0, 0, 0.1666], ["I", "18f", 0.0033, 0.3353, 0.9198]], "relaxed_in": "r²SCAN+rVV10", "starting_structure": "a measured one from the Crystallography Open Database"}, "notes_on_the_results": {"notes": ["The gap with temperature, by the non-adiabatic theory of Allen, Heine and Cardona in VASP, with r²SCAN's electrons and harmonic phonons in the ground state's own cell. Between the ground state's band edges this calculation has a gap of 2.74 eV.", "At a fixed lattice, zero-point motion moves the valence edge (at a point near k = (0.09, 0.11, 0.76)) by +70 meV and the conduction edge (at a point near k = (0, 0, 1)) by −61, and so the gap by −131. At 300 K these are +195, −267 and −462 meV.", "For comparison, the long-range field of polar phonons alone would bind a hole by 44 meV (α = 2.8, with ⟨√m⟩² = 1.4 electron masses), and an electron by 29 meV (α = 1.9, with ⟨√m⟩² = 0.66 electron masses). That is Fröhlich's αħω, with ε∞ = 6.1, ε₀ = 12.7 and a mean polar phonon of 15 meV. The Born charges and ε∞ are by perturbation theory in our DFT code, with r²SCAN.", "The phonons' mean energy is 9 meV. The atoms' root mean square displacements along one axis at 0 and 300 K are, in pm: I 5.0 and 17.7; Bi 4.1 and 16.2.", "The crystal distorts, or has imaginary modes at rest or under a slight strain, in the learned potential PET-OMAD, which relaxes the structure in place of DFT. The thermal expansion is left out, since in the learned potential PET-MAD, which relaxes the structure in place of DFT, some modes change so steeply with strain that the approximation fails by 300 K, as it does near a soft mode or in a very anharmonic crystal. Taken at face value it gives a mean linear coefficient of −7.7 × 10⁻⁶/K.", "Without the expansion there are no totals. At a fixed lattice, the gap changes by −1.317 meV/K near 300 K.", "The phonons were calculated in one supercell, of 64 atoms and with one wave vector for its electrons, and interpolated to a mesh of 12×12×12, with a correction for longer polar waves. Halving that mesh moves the shifts at 0 and 300 K by 14 and 13 meV, and the slope by 0.11 meV/K. The sum's broadening, of 20 meV, makes the polar phonons' part of the slope a tenth or two too steep. The valence edge's shift was taken 0.08 Å⁻¹ from it, at the nearest point that the sums' meshes hold, which makes it less sure. Spin–orbit coupling is left out, which with I and Bi can change an edge and its shift."]}, "run_times": {"this_calculation": ["Our DFT code, r²SCAN single point (8 atoms, 4×4×4 k-mesh): 7 s on 4 vCPUs (AMD EPYC).", "Our DFT code, r²SCAN DFPT permittivity and Born charges with their ground state (8 atoms, 4×4×4 k-mesh, 4×4×4 k-mesh for the density and further k-points of its own for the field's response): 15 s on 16 vCPUs (AMD EPYC).", "The learned potential PET-OMAD, relaxation, and quasi-harmonic phonons in supercells (8-atom unit cell): 78 s on 4 vCPUs (Intel Xeon).", "The learned potential PET-MAD, relaxation, and quasi-harmonic phonons in supercells (8-atom unit cell): 92 s on 4 vCPUs (Intel Xeon).", "Our DFT code, r²SCAN+rVV10 single point with band energies, 5 runs (8 atoms, 3×3×3 k-mesh): from 4 s (bands at 1 k-point) to 8 s (bands at 30 k-points) on 4 vCPUs (AMD EPYC), summing to 31 s."]}}